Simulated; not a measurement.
{"material": "amorphous LaNbO₄ on 4H-SiC", "family": "amorphous insulators on GaN and silicon carbide", "design": {"channel": "4H-SiC", "host": "La", "guest": "Nb", "share": 0.5, "nitrogen": 0}, "what": "one periodic stack of amorphous LaNbO₄ and 4H-SiC(0001), with two interfaces", "formula": "La15Nb15C120H24O72Si120", "method": "Quenched from the melt with the learned potential PET-MAD, and partly relaxed in r²SCAN with the channel's inner planes held. The barriers use this stack's line-up, HSE06 edges for the channel, and dielectric-dependent PBE0 edges for the vibrating glass. The channel is two mirrored halves, whose backs are capped with hydrogen and face each other across a gap.", "check_against_measurements": {"summary": "Barriers for holes were compared with 18 photoemission values from three groups, mostly of simple oxides on GaN. A change of insulator within one group's values was 0.63 eV off, against 1.03 eV for predicting no change, but among the metal oxides alone it was hardly better than predicting no change. Barriers for electrons failed the same check (1.6 eV off, no better than no change), and oxynitrides, the interface's own dipole and the other properties are unchecked.", "properties": {"barrier for holes": {"bar": "missed, with an error in a change of 0.63 eV, where 0.5 was allowed and predicting no change gives 1.03", "least_change_taken_as_resolved": "0.65 eV"}}, "failed": {"barrier for electrons": "an error in a change of 1.63 eV, against a bar of 0.50 and 1.60 for predicting no change"}}, "known_limit": "Against 12 measured cases on GaN and SiC, ten of this method's conduction edges were within about 0.8 eV, as often high as low. MgO's was about 3 eV too low, and that of an oxide of Al and Ti 1.5 eV too high. So a change in the barrier for electrons between insulators was no better than predicting none.", "caveats": ["By our own rule, a cell is partly crystallised if its cations' strongest Bragg peak is over half a perfect crystal's. Glassy ones have 0.15 to 0.4 of it, and some lie between.", "The hybrid's gaps of these glasses can miss those of real films by about 2 eV either way. Silica's is 9.9 eV against a measured 8.9 (Afanas'ev and Stesmans, 2000), and MgO's barriers on GaN are 2.3 eV for holes and 0.1 for electrons, against a measured 1.2 and 2.8 (Supardan and colleagues, 2019)."], "quench_ps": 13.8, "partly_crystallised": false, "strongest_bragg_peak_of_the_cations": 0.252, "barriers_ev": {"electrons": -0.149, "holes": 2.372}, "r2scan_gap_at_one_k_point_ev": 1.754, "largest_force_left_ev_angstrom": 0.098, "structure_from_learned_potential": {"lattice_angstrom": [[9.228, 5.328, 0.0], [-9.228, 5.328, 0.0], [0.0, 0.0, 45.787]], "sites_fractional": [["Si", 0.9987, 0.5007, 0.5991], ["Si", 0.1657, 0.8323, 0.5974], ["Si", 0.9978, 0.9971, 0.5969], ["Si", 0.167, 0.3315, 0.599], ["Si", 0.3316, 0.6649, 0.5987], ["Si", 0.3337, 0.1646, 0.5972], ["Si", 0.5022, 0.5011, 0.5982], ["Si", 0.6657, 0.8313, 0.5987], ["Si", 0.494, 0.9972, 0.5999], ["Si", 0.6692, 0.3319, 0.5994], ["Si", 0.8306, 0.6648, 0.5987], ["Si", 0.8385, 0.1664, 0.5986], ["C", 0.1651, 0.6654, 0.5847], ["C", 0.3321, 0.9984, 0.5839], ["C", 0.1663, 0.1654, 0.5845], ["C", 0.3331, 0.4979, 0.5852], ["C", 0.4993, 0.8331, 0.5857], ["C", 0.5019, 0.3327, 0.5853], ["C", 0.6668, 0.6671, 0.5843], ["C", 0.8315, 0.998, 0.5844], ["C", 0.6669, 0.1634, 0.5863], ["C", 0.8326, 0.4993, 0.5848], ["C", 0.9979, 0.8305, 0.5847], ["C", 0.002, 0.335, 0.5853], ["Si", 0.1662, 0.6662, 0.5436], ["Si", 0.3333, 0.9996, 0.5432], ["Si", 0.1667, 0.1667, 0.5433], ["Si", 0.333, 0.4995, 0.5438], ["Si", 0.5, 0.8335, 0.544], ["Si", 0.5007, 0.3334, 0.5437], ["Si", 0.6667, 0.6668, 0.5434], ["Si", 0.8324, 0.9995, 0.5433], ["Si", 0.6666, 0.1659, 0.5442], ["Si", 0.8331, 0.4998, 0.5437], ["Si", 0.9994, 0.8325, 0.5434], ["Si", 0.0005, 0.334, 0.5438], ["C", 0.1667, 0.5, 0.5299], ["C", 0.3333, 0.8333, 0.5299], ["C", 0.1667, 1.0, 0.5299], ["C", 0.3333, 0.3333, 0.5299], ["C", 0.5, 0.6667, 0.5299], ["C", 0.5, 0.1667, 0.5299], ["C", 0.6667, 0.5, 0.5299], ["C", 0.8333, 0.8333, 0.5299], ["C", 0.6667, 1.0, 0.5299], ["C", 0.8333, 0.3333, 0.5299], ["C", 0.0, 0.6667, 0.5299], ["C", 0.0, 0.1667, 0.5299], ["Si", 0.1667, 0.5, 0.4885], ["Si", 0.3333, 0.8333, 0.4885], ["Si", 0.1667, 1.0, 0.4885], ["Si", 0.3333, 0.3333, 0.4885], ["Si", 0.5, 0.6667, 0.4885], ["Si", 0.5, 0.1667, 0.4885], ["Si", 0.6667, 0.5, 0.4885], ["Si", 0.8333, 0.8333, 0.4885], ["Si", 0.6667, 1.0, 0.4885], ["Si", 0.8333, 0.3333, 0.4885], ["Si", 0.0, 0.6667, 0.4885], ["Si", 0.0, 0.1667, 0.4885], ["C", 0.1667, 0.6667, 0.4748], ["C", 0.3333, 0.0, 0.4748], ["C", 0.1667, 0.1667, 0.4748], ["C", 0.3333, 0.5, 0.4748], ["C", 0.5, 0.8333, 0.4748], ["C", 0.5, 0.3333, 0.4748], ["C", 0.6667, 0.6667, 0.4748], ["C", 0.8333, 0.0, 0.4748], ["C", 0.6667, 0.1667, 0.4748], ["C", 0.8333, 0.5, 0.4748], ["C", 0.0, 0.8333, 0.4748], ["C", 0.0, 0.3333, 0.4748], ["Si", 0.1667, 0.6667, 0.4335], ["Si", 0.3333, 0.0, 0.4335], ["Si", 0.1667, 0.1667, 0.4335], ["Si", 0.3333, 0.5, 0.4335], ["Si", 0.5, 0.8333, 0.4335], ["Si", 0.5, 0.3333, 0.4335], ["Si", 0.6667, 0.6667, 0.4335], ["Si", 0.8333, 0.0, 0.4335], ["Si", 0.6667, 0.1667, 0.4335], ["Si", 0.8333, 0.5, 0.4335], ["Si", 0.0, 0.8333, 0.4335], ["Si", 0.0, 0.3333, 0.4335], ["C", 1.0, 0.5, 0.4199], ["C", 0.1667, 0.8333, 0.4199], ["C", 0.0, 0.0, 0.4199], ["C", 0.1667, 0.3333, 0.4199], ["C", 0.3333, 0.6667, 0.4199], ["C", 0.3333, 0.1667, 0.4199], ["C", 0.5, 0.5, 0.4199], ["C", 0.6667, 0.8333, 0.4199], ["C", 0.5, 1.0, 0.4199], ["C", 0.6667, 0.3333, 0.4199], ["C", 0.8333, 0.6667, 0.4199], ["C", 0.8333, 0.1667, 0.4199], ["Si", 1.0, 0.5, 0.3785], ["Si", 0.1667, 0.8333, 0.3785], ["Si", 0.0, 0.0, 0.3785], ["Si", 0.1667, 0.3333, 0.3785], ["Si", 0.3333, 0.6667, 0.3785], ["Si", 0.3333, 0.1667, 0.3785], ["Si", 0.5, 0.5, 0.3785], ["Si", 0.6667, 0.8333, 0.3785], ["Si", 0.5, 1.0, 0.3785], ["Si", 0.6667, 0.3333, 0.3785], ["Si", 0.8333, 0.6667, 0.3785], ["Si", 0.8333, 0.1667, 0.3785], ["C", 0.1667, 0.6667, 0.3648], ["C", 0.3333, 0.0, 0.3648], ["C", 0.1667, 0.1667, 0.3648], ["C", 0.3333, 0.5, 0.3648], ["C", 0.5, 0.8333, 0.3648], ["C", 0.5, 0.3333, 0.3648], ["C", 0.6667, 0.6667, 0.3648], ["C", 0.8333, 0.0, 0.3648], ["C", 0.6667, 0.1667, 0.3648], ["C", 0.8333, 0.5, 0.3648], ["C", 0.0, 0.8333, 0.3648], ["C", 0.0, 0.3333, 0.3648], ["H", 0.1667, 0.6667, 0.3414], ["H", 0.3333, 0.0, 0.3414], ["H", 0.1667, 0.1667, 0.3414], ["H", 0.3333, 0.5, 0.3414], ["H", 0.5, 0.8333, 0.3414], ["H", 0.5, 0.3333, 0.3414], ["H", 0.6667, 0.6667, 0.3414], ["H", 0.8333, 0.0, 0.3414], ["H", 0.6667, 0.1667, 0.3414], ["H", 0.8333, 0.5, 0.3414], ["H", 0.0, 0.8333, 0.3414], ["H", 0.0, 0.3333, 0.3414], ["Si", 0.0029, 0.5034, 0.0005], ["Si", 0.1675, 0.8347, 0.9993], ["Si", 0.0007, 0.0008, 0.9983], ["Si", 0.1671, 0.3349, 0.9993], ["Si", 0.3367, 0.6726, 0.0009], ["Si", 0.3393, 0.1735, 0.9986], ["Si", 0.4981, 0.5054, 0.9992], ["Si", 0.6672, 0.8396, 0.0], ["Si", 0.5005, 0.0043, 0.0019], ["Si", 0.6705, 0.338, 0.0004], ["Si", 0.8331, 0.6735, 0.9991], ["Si", 0.8329, 0.1706, 0.9999], ["C", 0.1675, 0.6693, 0.0137], ["C", 0.3332, 0.0036, 0.0134], ["C", 0.1681, 0.1674, 0.0122], ["C", 0.3325, 0.5024, 0.0139], ["C", 0.503, 0.8386, 0.0144], ["C", 0.5035, 0.3393, 0.013], ["C", 0.6664, 0.6717, 0.013], ["C", 0.8357, 0.0044, 0.0127], ["C", 0.6682, 0.171, 0.0143], ["C", 0.8362, 0.5066, 0.0128], ["C", 0.0006, 0.8359, 0.0131], ["C", 0.9997, 0.335, 0.0135], ["Si", 0.1665, 0.6669, 0.055], ["Si", 0.3329, 0.0007, 0.0548], ["Si", 0.1669, 0.1664, 0.0542], ["Si", 0.3331, 0.5, 0.0549], ["Si", 0.5007, 0.834, 0.0554], ["Si", 0.5002, 0.3342, 0.0546], ["Si", 0.6665, 0.6676, 0.0547], ["Si", 0.834, 0.0008, 0.0547], ["Si", 0.6671, 0.1675, 0.0554], ["Si", 0.8339, 0.5016, 0.0548], ["Si", 0.0001, 0.8338, 0.0546], ["Si", 0.0, 0.3335, 0.0549], ["C", 0.1667, 0.5, 0.0686], ["C", 0.3333, 0.8333, 0.0686], ["C", 0.1667, 1.0, 0.0686], ["C", 0.3333, 0.3333, 0.0686], ["C", 0.5, 0.6667, 0.0686], ["C", 0.5, 0.1667, 0.0686], ["C", 0.6667, 0.5, 0.0686], ["C", 0.8333, 0.8333, 0.0686], ["C", 0.6667, 1.0, 0.0686], ["C", 0.8333, 0.3333, 0.0686], ["C", 0.0, 0.6667, 0.0686], ["C", 0.0, 0.1667, 0.0686], ["Si", 0.1667, 0.5, 0.11], ["Si", 0.3333, 0.8333, 0.11], ["Si", 0.1667, 1.0, 0.11], ["Si", 0.3333, 0.3333, 0.11], ["Si", 0.5, 0.6667, 0.11], ["Si", 0.5, 0.1667, 0.11], ["Si", 0.6667, 0.5, 0.11], ["Si", 0.8333, 0.8333, 0.11], ["Si", 0.6667, 1.0, 0.11], ["Si", 0.8333, 0.3333, 0.11], ["Si", 0.0, 0.6667, 0.11], ["Si", 0.0, 0.1667, 0.11], ["C", 0.1667, 0.6667, 0.1238], ["C", 0.3333, 0.0, 0.1238], ["C", 0.1667, 0.1667, 0.1238], ["C", 0.3333, 0.5, 0.1238], ["C", 0.5, 0.8333, 0.1238], ["C", 0.5, 0.3333, 0.1238], ["C", 0.6667, 0.6667, 0.1238], ["C", 0.8333, 0.0, 0.1238], ["C", 0.6667, 0.1667, 0.1238], ["C", 0.8333, 0.5, 0.1238], ["C", 0.0, 0.8333, 0.1238], ["C", 0.0, 0.3333, 0.1238], ["Si", 0.1667, 0.6667, 0.165], ["Si", 0.3333, 0.0, 0.165], ["Si", 0.1667, 0.1667, 0.165], ["Si", 0.3333, 0.5, 0.165], ["Si", 0.5, 0.8333, 0.165], ["Si", 0.5, 0.3333, 0.165], ["Si", 0.6667, 0.6667, 0.165], ["Si", 0.8333, 0.0, 0.165], ["Si", 0.6667, 0.1667, 0.165], ["Si", 0.8333, 0.5, 0.165], ["Si", 0.0, 0.8333, 0.165], ["Si", 0.0, 0.3333, 0.165], ["C", 1.0, 0.5, 0.1786], ["C", 0.1667, 0.8333, 0.1786], ["C", 0.0, 0.0, 0.1786], ["C", 0.1667, 0.3333, 0.1786], ["C", 0.3333, 0.6667, 0.1786], ["C", 0.3333, 0.1667, 0.1786], ["C", 0.5, 0.5, 0.1786], ["C", 0.6667, 0.8333, 0.1786], ["C", 0.5, 1.0, 0.1786], ["C", 0.6667, 0.3333, 0.1786], ["C", 0.8333, 0.6667, 0.1786], ["C", 0.8333, 0.1667, 0.1786], ["Si", 1.0, 0.5, 0.22], ["Si", 0.1667, 0.8333, 0.22], ["Si", 0.0, 0.0, 0.22], ["Si", 0.1667, 0.3333, 0.22], ["Si", 0.3333, 0.6667, 0.22], ["Si", 0.3333, 0.1667, 0.22], ["Si", 0.5, 0.5, 0.22], ["Si", 0.6667, 0.8333, 0.22], ["Si", 0.5, 1.0, 0.22], ["Si", 0.6667, 0.3333, 0.22], ["Si", 0.8333, 0.6667, 0.22], ["Si", 0.8333, 0.1667, 0.22], ["C", 0.1667, 0.6667, 0.2337], ["C", 0.3333, 0.0, 0.2337], ["C", 0.1667, 0.1667, 0.2337], ["C", 0.3333, 0.5, 0.2337], ["C", 0.5, 0.8333, 0.2337], ["C", 0.5, 0.3333, 0.2337], ["C", 0.6667, 0.6667, 0.2337], ["C", 0.8333, 0.0, 0.2337], ["C", 0.6667, 0.1667, 0.2337], ["C", 0.8333, 0.5, 0.2337], ["C", 0.0, 0.8333, 0.2337], ["C", 0.0, 0.3333, 0.2337], ["H", 0.1667, 0.6667, 0.2571], ["H", 0.3333, 0.0, 0.2571], ["H", 0.1667, 0.1667, 0.2571], ["H", 0.3333, 0.5, 0.2571], ["H", 0.5, 0.8333, 0.2571], ["H", 0.5, 0.3333, 0.2571], ["H", 0.6667, 0.6667, 0.2571], ["H", 0.8333, 0.0, 0.2571], ["H", 0.6667, 0.1667, 0.2571], ["H", 0.8333, 0.5, 0.2571], ["H", 0.0, 0.8333, 0.2571], ["H", 0.0, 0.3333, 0.2571], ["O", 0.8618, 0.167, 0.6343], ["O", 0.987, 0.6268, 0.6867], ["O", 0.6942, 0.3683, 0.7502], ["Nb", 0.3137, 0.4272, 0.8711], ["Nb", 0.0137, 0.1425, 0.6606], ["La", 0.3916, 0.3407, 0.6734], ["O", 0.7967, 0.0868, 0.8452], ["O", 0.7701, 0.7905, 0.6974], ["O", 0.7994, 0.4517, 0.9113], ["O", 0.4672, 0.3922, 0.7212], ["O", 0.3828, 0.1025, 0.7492], ["O", 0.0084, 0.7984, 0.7386], ["O", 0.4567, 0.9503, 0.8447], ["O", 0.1879, 0.7769, 0.818], ["O", 0.1524, 0.0547, 0.6762], ["O", 0.1669, 0.8335, 0.9639], ["Nb", 0.6432, 0.6778, 0.6646], ["La", 0.2078, 0.9986, 0.9313], ["O", 0.9998, 0.4902, 0.9637], ["O", 0.3461, 0.6873, 0.9659], ["O", 0.3327, 0.361, 0.9069], ["La", 0.9075, 0.6703, 0.8807], ["O", 0.8214, 0.6895, 0.9629], ["La", 0.9276, 0.5303, 0.7365], ["O", 0.356, 0.1835, 0.9627], ["La", 0.5731, 0.8359, 0.8699], ["Nb", 0.8315, 0.5023, 0.6631], ["O", 0.0898, 0.4606, 0.7229], ["La", 0.6646, 0.59, 0.8155], ["O", 0.2772, 0.8473, 0.69], ["Nb", 0.3903, 0.9557, 0.7243], ["O", 0.3477, 0.6101, 0.8796], ["O", 0.9705, 0.9011, 0.9068], ["O", 0.3924, 0.131, 0.8862], ["Nb", 0.8739, 0.8562, 0.7333], ["O", 0.2082, 0.5344, 0.8042], ["Nb", 0.6215, 0.9963, 0.9354], ["O", 0.334, 0.1579, 0.6331], ["O", 0.5693, 0.9939, 0.7167], ["Nb", 0.8442, 0.1518, 0.801], ["O", 0.895, 0.8097, 0.8384], ["O", 0.7853, 0.7842, 0.769], ["La", 0.0419, 0.8687, 0.7962], ["O", 0.1716, 0.8523, 0.882], ["O", 0.5123, 0.5101, 0.6337], ["La", 0.4272, 0.8142, 0.7985], ["La", 0.6666, 0.121, 0.6701], ["O", 0.4738, 0.9987, 0.6354], ["O", 0.5559, 0.7335, 0.8247], ["La", 0.2368, 0.5197, 0.934], ["O", 0.2221, 0.3141, 0.7538], ["O", 0.6878, 0.3429, 0.9645], ["O", 0.3199, 0.6589, 0.6336], ["O", 0.6655, 0.8193, 0.6349], ["Nb", 0.0602, 0.5671, 0.8175], ["O", 0.7525, 0.9509, 0.9108], ["O", 0.473, 0.8857, 0.9112], ["O", 0.9449, 0.6067, 0.7907], ["O", 0.3231, 0.8124, 0.7519], ["O", 0.6624, 0.0279, 0.7888], ["O", 0.1611, 0.317, 0.6353], ["O", 0.4943, 0.5103, 0.9636], ["O", 0.819, 0.6567, 0.6346], ["Nb", 0.8145, 0.829, 0.9353], ["Nb", 0.2753, 0.9931, 0.662], ["O", 0.9882, 0.9821, 0.962], ["O", 0.8182, 0.1729, 0.9634], ["O", 0.9294, 0.2502, 0.7629], ["La", 0.794, 0.3092, 0.8654], ["O", 0.9905, 0.5063, 0.6352], ["O", 0.8013, 0.3541, 0.6892], ["O", 0.6684, 0.5167, 0.6783], ["La", 0.2398, 0.3171, 0.8038], ["La", 0.5529, 0.3965, 0.9309], ["O", 0.1624, 0.336, 0.9641], ["O", 0.6849, 0.3342, 0.6351], ["O", 0.5095, 0.0082, 0.966], ["O", 0.1368, 0.2973, 0.8536], ["O", 0.9879, 0.9996, 0.6324], ["Nb", 0.8567, 0.3468, 0.9374], ["O", 0.9899, 0.0942, 0.8054], ["O", 0.8919, 0.3397, 0.8159], ["O", 0.4367, 0.1251, 0.6866], ["Nb", 0.3107, 0.9907, 0.8585], ["O", 0.6757, 0.859, 0.9628], ["O", 0.9811, 0.0547, 0.7356], ["Nb", 0.0672, 0.2754, 0.7323], ["O", 0.7335, 0.4842, 0.8508], ["O", 0.1696, 0.8452, 0.6333], ["La", 0.1953, 0.5885, 0.6735], ["O", 0.8673, 0.088, 0.6859], ["O", 0.9833, 0.3508, 0.9097], ["La", 0.9774, 0.0423, 0.8605], ["O", 0.6867, 0.1734, 0.9149], ["O", 0.4788, 0.3901, 0.786], ["O", 0.1442, 0.2899, 0.6909], ["O", 0.017, 0.5407, 0.857], ["O", 0.4321, 0.4331, 0.8417], ["Nb", 0.503, 0.31, 0.7514], ["O", 0.7047, 0.6714, 0.9099], ["O", 0.4685, 0.6141, 0.681], ["O", 0.2107, 0.0553, 0.8328]]}, "structure_after_r2scan": {"lattice_angstrom": [[9.228, 5.328, 0.0], [-9.228, 5.328, 0.0], [0.0, 0.0, 45.787]], "sites_fractional": [["Si", 0.9985, 0.4994, 0.599], ["Si", 0.1657, 0.8317, 0.5974], ["Si", 0.9985, 0.9969, 0.5973], ["Si", 0.1673, 0.3307, 0.5982], ["Si", 0.3308, 0.6639, 0.5991], ["Si", 0.3342, 0.1638, 0.5974], ["Si", 0.5022, 0.5001, 0.5984], ["Si", 0.6653, 0.8306, 0.5987], ["Si", 0.494, 0.9962, 0.6001], ["Si", 0.6689, 0.331, 0.5996], ["Si", 0.8312, 0.6641, 0.5987], ["Si", 0.8393, 0.1646, 0.5996], ["C", 0.1649, 0.6646, 0.5849], ["C", 0.3323, 0.9978, 0.584], ["C", 0.1668, 0.1646, 0.5846], ["C", 0.3335, 0.4977, 0.5853], ["C", 0.4987, 0.832, 0.5859], ["C", 0.5019, 0.332, 0.5854], ["C", 0.6669, 0.6663, 0.5845], ["C", 0.832, 0.9973, 0.5848], ["C", 0.6678, 0.1627, 0.5869], ["C", 0.8325, 0.4983, 0.585], ["C", 0.9981, 0.8304, 0.5849], ["C", 0.0012, 0.3333, 0.5855], ["Si", 0.1661, 0.6661, 0.5437], ["Si", 0.3334, 0.9995, 0.5433], ["Si", 0.1668, 0.1664, 0.5434], ["Si", 0.3332, 0.4995, 0.5438], ["Si", 0.4997, 0.8333, 0.5441], ["Si", 0.5007, 0.3333, 0.5438], ["Si", 0.6667, 0.6667, 0.5435], ["Si", 0.8325, 0.9994, 0.5436], ["Si", 0.6669, 0.1656, 0.5445], ["Si", 0.8331, 0.4997, 0.5438], ["Si", 0.9993, 0.8325, 0.5435], ["Si", 0.0001, 0.3335, 0.5438], ["C", 0.1667, 0.5, 0.5299], ["C", 0.3333, 0.8333, 0.5299], ["C", 0.1667, 1.0, 0.5299], ["C", 0.3333, 0.3333, 0.5299], ["C", 0.5, 0.6667, 0.5299], ["C", 0.5, 0.1667, 0.5299], ["C", 0.6667, 0.5, 0.5299], ["C", 0.8333, 0.8333, 0.5299], ["C", 0.6667, 1.0, 0.5299], ["C", 0.8333, 0.3333, 0.5299], ["C", 0.0, 0.6667, 0.5299], ["C", 0.0, 0.1667, 0.5299], ["Si", 0.1667, 0.5, 0.4885], ["Si", 0.3333, 0.8333, 0.4885], ["Si", 0.1667, 1.0, 0.4885], ["Si", 0.3333, 0.3333, 0.4885], ["Si", 0.5, 0.6667, 0.4885], ["Si", 0.5, 0.1667, 0.4885], ["Si", 0.6667, 0.5, 0.4885], ["Si", 0.8333, 0.8333, 0.4885], ["Si", 0.6667, 1.0, 0.4885], ["Si", 0.8333, 0.3333, 0.4885], ["Si", 0.0, 0.6667, 0.4885], ["Si", 0.0, 0.1667, 0.4885], ["C", 0.1667, 0.6667, 0.4748], ["C", 0.3333, 0.0, 0.4748], ["C", 0.1667, 0.1667, 0.4748], ["C", 0.3333, 0.5, 0.4748], ["C", 0.5, 0.8333, 0.4748], ["C", 0.5, 0.3333, 0.4748], ["C", 0.6667, 0.6667, 0.4748], ["C", 0.8333, 0.0, 0.4748], ["C", 0.6667, 0.1667, 0.4748], ["C", 0.8333, 0.5, 0.4748], ["C", 0.0, 0.8333, 0.4748], ["C", 0.0, 0.3333, 0.4748], ["Si", 0.1667, 0.6667, 0.4335], ["Si", 0.3333, 0.0, 0.4335], ["Si", 0.1667, 0.1667, 0.4335], ["Si", 0.3333, 0.5, 0.4335], ["Si", 0.5, 0.8333, 0.4335], ["Si", 0.5, 0.3333, 0.4335], ["Si", 0.6667, 0.6667, 0.4335], ["Si", 0.8333, 0.0, 0.4335], ["Si", 0.6667, 0.1667, 0.4335], ["Si", 0.8333, 0.5, 0.4335], ["Si", 0.0, 0.8333, 0.4335], ["Si", 0.0, 0.3333, 0.4335], ["C", 1.0, 0.5, 0.4199], ["C", 0.1667, 0.8333, 0.4199], ["C", 0.0, 0.0, 0.4199], ["C", 0.1667, 0.3333, 0.4199], ["C", 0.3333, 0.6667, 0.4199], ["C", 0.3333, 0.1667, 0.4199], ["C", 0.5, 0.5, 0.4199], ["C", 0.6667, 0.8333, 0.4199], ["C", 0.5, 1.0, 0.4199], ["C", 0.6667, 0.3333, 0.4199], ["C", 0.8333, 0.6667, 0.4199], ["C", 0.8333, 0.1667, 0.4199], ["Si", 1.0, 0.5, 0.3785], ["Si", 0.1667, 0.8333, 0.3785], ["Si", 0.0, 0.0, 0.3785], ["Si", 0.1667, 0.3333, 0.3785], ["Si", 0.3333, 0.6667, 0.3785], ["Si", 0.3333, 0.1667, 0.3785], ["Si", 0.5, 0.5, 0.3785], ["Si", 0.6667, 0.8333, 0.3785], ["Si", 0.5, 1.0, 0.3785], ["Si", 0.6667, 0.3333, 0.3785], ["Si", 0.8333, 0.6667, 0.3785], ["Si", 0.8333, 0.1667, 0.3785], ["C", 0.1667, 0.6667, 0.3648], ["C", 0.3333, 0.0, 0.3648], ["C", 0.1667, 0.1667, 0.3648], ["C", 0.3333, 0.5, 0.3648], ["C", 0.5, 0.8333, 0.3648], ["C", 0.5, 0.3333, 0.3648], ["C", 0.6667, 0.6667, 0.3648], ["C", 0.8333, 0.0, 0.3648], ["C", 0.6667, 0.1667, 0.3648], ["C", 0.8333, 0.5, 0.3648], ["C", 0.0, 0.8333, 0.3648], ["C", 0.0, 0.3333, 0.3648], ["H", 0.1667, 0.6667, 0.3414], ["H", 0.3333, 0.0, 0.3414], ["H", 0.1667, 0.1667, 0.3414], ["H", 0.3333, 0.5, 0.3414], ["H", 0.5, 0.8333, 0.3414], ["H", 0.5, 0.3333, 0.3414], ["H", 0.6667, 0.6667, 0.3414], ["H", 0.8333, 0.0, 0.3414], ["H", 0.6667, 0.1667, 0.3414], ["H", 0.8333, 0.5, 0.3414], ["H", 0.0, 0.8333, 0.3414], ["H", 0.0, 0.3333, 0.3414], ["Si", 0.0005, 0.5007, 0.0004], ["Si", 0.1664, 0.8337, 0.9989], ["Si", 0.9992, 0.9986, 0.9984], ["Si", 0.1668, 0.3344, 0.9991], ["Si", 0.3341, 0.6696, 0.0009], ["Si", 0.3376, 0.1703, 0.9985], ["Si", 0.4969, 0.5038, 0.9999], ["Si", 0.6664, 0.8365, 0.0002], ["Si", 0.4993, 0.0011, 0.0014], ["Si", 0.6681, 0.3348, 0.0006], ["Si", 0.8319, 0.6707, 0.9993], ["Si", 0.8316, 0.1676, 0.0003], ["C", 0.1655, 0.6675, 0.0135], ["C", 0.3329, 0.0015, 0.0132], ["C", 0.1671, 0.1663, 0.0119], ["C", 0.3315, 0.501, 0.0142], ["C", 0.5015, 0.8357, 0.0142], ["C", 0.5017, 0.3371, 0.0131], ["C", 0.6658, 0.6697, 0.0133], ["C", 0.8345, 0.002, 0.013], ["C", 0.6663, 0.168, 0.0143], ["C", 0.8344, 0.5039, 0.0129], ["C", 0.9997, 0.8341, 0.0131], ["C", 0.9989, 0.3333, 0.0135], ["Si", 0.166, 0.6666, 0.0548], ["Si", 0.3329, 0.0003, 0.0546], ["Si", 0.1666, 0.1662, 0.0541], ["Si", 0.3328, 0.4998, 0.0549], ["Si", 0.5005, 0.8335, 0.0552], ["Si", 0.5, 0.3337, 0.0546], ["Si", 0.6664, 0.6673, 0.0548], ["Si", 0.8338, 0.0004, 0.0547], ["Si", 0.6665, 0.1669, 0.0552], ["Si", 0.8337, 0.5012, 0.0547], ["Si", 1.0, 0.8335, 0.0545], ["Si", 0.9999, 0.3332, 0.0548], ["C", 0.1667, 0.5, 0.0686], ["C", 0.3333, 0.8333, 0.0686], ["C", 0.1667, 1.0, 0.0686], ["C", 0.3333, 0.3333, 0.0686], ["C", 0.5, 0.6667, 0.0686], ["C", 0.5, 0.1667, 0.0686], ["C", 0.6667, 0.5, 0.0686], ["C", 0.8333, 0.8333, 0.0686], ["C", 0.6667, 1.0, 0.0686], ["C", 0.8333, 0.3333, 0.0686], ["C", 0.0, 0.6667, 0.0686], ["C", 0.0, 0.1667, 0.0686], ["Si", 0.1667, 0.5, 0.11], ["Si", 0.3333, 0.8333, 0.11], ["Si", 0.1667, 1.0, 0.11], ["Si", 0.3333, 0.3333, 0.11], ["Si", 0.5, 0.6667, 0.11], ["Si", 0.5, 0.1667, 0.11], ["Si", 0.6667, 0.5, 0.11], ["Si", 0.8333, 0.8333, 0.11], ["Si", 0.6667, 1.0, 0.11], ["Si", 0.8333, 0.3333, 0.11], ["Si", 0.0, 0.6667, 0.11], ["Si", 0.0, 0.1667, 0.11], ["C", 0.1667, 0.6667, 0.1238], ["C", 0.3333, 0.0, 0.1238], ["C", 0.1667, 0.1667, 0.1238], ["C", 0.3333, 0.5, 0.1238], ["C", 0.5, 0.8333, 0.1238], ["C", 0.5, 0.3333, 0.1238], ["C", 0.6667, 0.6667, 0.1238], ["C", 0.8333, 0.0, 0.1238], ["C", 0.6667, 0.1667, 0.1238], ["C", 0.8333, 0.5, 0.1238], ["C", 0.0, 0.8333, 0.1238], ["C", 0.0, 0.3333, 0.1238], ["Si", 0.1667, 0.6667, 0.165], ["Si", 0.3333, 0.0, 0.165], ["Si", 0.1667, 0.1667, 0.165], ["Si", 0.3333, 0.5, 0.165], ["Si", 0.5, 0.8333, 0.165], ["Si", 0.5, 0.3333, 0.165], ["Si", 0.6667, 0.6667, 0.165], ["Si", 0.8333, 0.0, 0.165], ["Si", 0.6667, 0.1667, 0.165], ["Si", 0.8333, 0.5, 0.165], ["Si", 0.0, 0.8333, 0.165], ["Si", 0.0, 0.3333, 0.165], ["C", 1.0, 0.5, 0.1786], ["C", 0.1667, 0.8333, 0.1786], ["C", 0.0, 0.0, 0.1786], ["C", 0.1667, 0.3333, 0.1786], ["C", 0.3333, 0.6667, 0.1786], ["C", 0.3333, 0.1667, 0.1786], ["C", 0.5, 0.5, 0.1786], ["C", 0.6667, 0.8333, 0.1786], ["C", 0.5, 1.0, 0.1786], ["C", 0.6667, 0.3333, 0.1786], ["C", 0.8333, 0.6667, 0.1786], ["C", 0.8333, 0.1667, 0.1786], ["Si", 1.0, 0.5, 0.22], ["Si", 0.1667, 0.8333, 0.22], ["Si", 0.0, 0.0, 0.22], ["Si", 0.1667, 0.3333, 0.22], ["Si", 0.3333, 0.6667, 0.22], ["Si", 0.3333, 0.1667, 0.22], ["Si", 0.5, 0.5, 0.22], ["Si", 0.6667, 0.8333, 0.22], ["Si", 0.5, 1.0, 0.22], ["Si", 0.6667, 0.3333, 0.22], ["Si", 0.8333, 0.6667, 0.22], ["Si", 0.8333, 0.1667, 0.22], ["C", 0.1667, 0.6667, 0.2337], ["C", 0.3333, 0.0, 0.2337], ["C", 0.1667, 0.1667, 0.2337], ["C", 0.3333, 0.5, 0.2337], ["C", 0.5, 0.8333, 0.2337], ["C", 0.5, 0.3333, 0.2337], ["C", 0.6667, 0.6667, 0.2337], ["C", 0.8333, 0.0, 0.2337], ["C", 0.6667, 0.1667, 0.2337], ["C", 0.8333, 0.5, 0.2337], ["C", 0.0, 0.8333, 0.2337], ["C", 0.0, 0.3333, 0.2337], ["H", 0.1667, 0.6667, 0.2571], ["H", 0.3333, 0.0, 0.2571], ["H", 0.1667, 0.1667, 0.2571], ["H", 0.3333, 0.5, 0.2571], ["H", 0.5, 0.8333, 0.2571], ["H", 0.5, 0.3333, 0.2571], ["H", 0.6667, 0.6667, 0.2571], ["H", 0.8333, 0.0, 0.2571], ["H", 0.6667, 0.1667, 0.2571], ["H", 0.8333, 0.5, 0.2571], ["H", 0.0, 0.8333, 0.2571], ["H", 0.0, 0.3333, 0.2571], ["O", 0.8644, 0.1635, 0.6359], ["O", 0.9875, 0.6102, 0.6871], ["O", 0.6751, 0.3418, 0.7565], ["Nb", 0.3058, 0.371, 0.8721], ["Nb", 0.0322, 0.1522, 0.6607], ["La", 0.4073, 0.3365, 0.6737], ["O", 0.7862, 0.06, 0.8449], ["O", 0.7614, 0.797, 0.6962], ["O", 0.7869, 0.4345, 0.9115], ["O", 0.4777, 0.3847, 0.7217], ["O", 0.372, 0.0752, 0.7484], ["O", 0.9777, 0.7533, 0.7392], ["O", 0.4376, 0.8854, 0.8444], ["O", 0.1731, 0.7476, 0.8178], ["O", 0.1585, 0.0555, 0.6763], ["O", 0.167, 0.836, 0.9635], ["Nb", 0.6391, 0.6794, 0.6646], ["La", 0.2278, 0.999, 0.9287], ["O", 0.9927, 0.484, 0.9636], ["O", 0.3394, 0.6809, 0.9659], ["O", 0.3183, 0.2752, 0.9043], ["La", 0.8968, 0.6469, 0.881], ["O", 0.8199, 0.6823, 0.9631], ["La", 0.9016, 0.4929, 0.7355], ["O", 0.3547, 0.1774, 0.9628], ["La", 0.5694, 0.7921, 0.871], ["Nb", 0.8327, 0.5029, 0.6623], ["O", 0.0667, 0.4245, 0.7227], ["La", 0.6513, 0.547, 0.8145], ["O", 0.2763, 0.8379, 0.6893], ["Nb", 0.392, 0.9365, 0.7238], ["O", 0.3659, 0.5574, 0.8859], ["O", 0.9798, 0.8895, 0.9071], ["O", 0.3896, 0.0733, 0.8827], ["Nb", 0.8525, 0.8236, 0.734], ["O", 0.1943, 0.5097, 0.8023], ["Nb", 0.6192, 0.9783, 0.9352], ["O", 0.3367, 0.1567, 0.6333], ["O", 0.5746, 0.9853, 0.7154], ["Nb", 0.8322, 0.1202, 0.8011], ["O", 0.8722, 0.776, 0.8392], ["O", 0.7592, 0.7506, 0.7694], ["La", 0.022, 0.8407, 0.7969], ["O", 0.1617, 0.8012, 0.884], ["O", 0.5131, 0.5086, 0.634], ["La", 0.4202, 0.7738, 0.7982], ["La", 0.6692, 0.1189, 0.6705], ["O", 0.4746, 0.9974, 0.6358], ["O", 0.5386, 0.6856, 0.8256], ["La", 0.2279, 0.52, 0.9332], ["O", 0.2063, 0.2715, 0.75], ["O", 0.683, 0.3368, 0.9646], ["O", 0.3186, 0.6567, 0.6341], ["O", 0.6645, 0.8215, 0.6351], ["Nb", 0.0426, 0.5373, 0.8169], ["O", 0.7595, 0.942, 0.9107], ["O", 0.4728, 0.8537, 0.9119], ["O", 0.9213, 0.5761, 0.7923], ["O", 0.3325, 0.7898, 0.7502], ["O", 0.6497, 0.9985, 0.7894], ["O", 0.1617, 0.317, 0.6348], ["O", 0.4925, 0.51, 0.9643], ["O", 0.8222, 0.6556, 0.6348], ["Nb", 0.8251, 0.8281, 0.9355], ["Nb", 0.2791, 0.9882, 0.6618], ["O", 0.9826, 0.9773, 0.9622], ["O", 0.8172, 0.1669, 0.9638], ["O", 0.9279, 0.2192, 0.7635], ["La", 0.7872, 0.2826, 0.866], ["O", 0.9888, 0.5009, 0.6354], ["O", 0.7804, 0.349, 0.6901], ["O", 0.6759, 0.5266, 0.6792], ["La", 0.2145, 0.2986, 0.8009], ["La", 0.5551, 0.4037, 0.9319], ["O", 0.166, 0.3406, 0.9639], ["O", 0.6835, 0.3332, 0.6356], ["O", 0.5087, 0.9994, 0.9653], ["O", 0.124, 0.2694, 0.8542], ["O", 0.9942, 0.0032, 0.6331], ["Nb", 0.8487, 0.3346, 0.938], ["O", 0.9797, 0.0632, 0.806], ["O", 0.8844, 0.3114, 0.8153], ["O", 0.4409, 0.118, 0.6865], ["Nb", 0.2895, 0.9284, 0.8572], ["O", 0.6759, 0.8518, 0.963], ["O", 0.9703, 0.0163, 0.739], ["Nb", 0.0475, 0.2394, 0.7291], ["O", 0.7233, 0.4519, 0.8512], ["O", 0.1693, 0.8436, 0.6333], ["La", 0.1969, 0.5728, 0.674], ["O", 0.9064, 0.1264, 0.6919], ["O", 0.9798, 0.3455, 0.9107], ["La", 0.9682, 0.0147, 0.8603], ["O", 0.6842, 0.1557, 0.915], ["O", 0.45, 0.3603, 0.7857], ["O", 0.1718, 0.3006, 0.6892], ["O", 0.0086, 0.5155, 0.8565], ["O", 0.4155, 0.3824, 0.841], ["Nb", 0.4844, 0.2835, 0.7519], ["O", 0.7058, 0.6648, 0.9098], ["O", 0.4649, 0.6129, 0.6816], ["O", 0.1842, 0.0029, 0.835]]}, "definitions": "The barrier for holes is the channel's valence edge less the insulator's, and that for electrons is the insulator's conduction edge less the channel's. By our own rule, the glass's valence edge passes over one filled level for every 20 anions, which in oxides usually puts it 0.2 to 0.7 eV under the highest, and with nitrogen can put it further. Its conduction edge passes over up to as many empty levels that are spread over fewer than ten atoms.", "run_times": ["r²SCAN and HSE06 on the channel's crystal (8 atoms): 8 s on 16 vCPUs (Intel Xeon).", "melt, quench and vibrations of the glass with PET-MAD, 6 runs (96 atoms): 1,830 to 2,358 s each on 4 vCPUs (AMD EPYC).", "r²SCAN relaxation of the glass in the DFT code, 6 runs (96 atoms): 200 to 916 s each on 16 vCPUs (AMD EPYC).", "levels of the glass in the DFT code, once with HSE06 and twice with dielectric-dependent PBE0, 6 runs (96 atoms): 263 to 400 s each on 16 vCPUs (AMD EPYC, Intel Xeon).", "melt and quench of the insulator on the channel with PET-MAD, 10 runs (270 atoms): 565 to 1,582 s each on 16 vCPUs (AMD EPYC, Intel Xeon).", "r²SCAN relaxation of the stack in the DFT code, 10 runs (366 atoms): 284 to 599 s each on 16 vCPUs (AMD EPYC, Intel Xeon)."]}